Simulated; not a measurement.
{"formula": "Ca2Ni3AuGe4", "space_group": "P-4m2", "property": "plasma frequency and Fermi velocity", "method": {"name": "r²SCAN", "program": "The DFT code and BoltzTraP2 26.3.1", "known_error": "In our tests on 28 metals, its plasma frequencies missed the measured ones by 13% in the median and were mostly too high, most of all in the magnets Fe and FeSn, at 1.7 and 2.6 times the measured."}, "notes": ["BoltzTraP2 interpolated the bands from 765 irreducible k-points. The sums over the Fermi surface are at 300 K, without spin–orbit coupling. The plasma frequency is Drude's, unscreened. All electrons are taken to have one mean free path λ, which isn't calculated. Correlations that make electrons heavier are left out."], "structure": {"cell": {"a": 4.149, "c": 9.884}, "sites": [["Ca", "2g", 0, 0.5, 0.2565], ["Ni", "1a", 0, 0, 0], ["Ni", "2g", 0, 0.5, 0.6185], ["Au", "1b", 0.5, 0.5, 0], ["Ge", "1c", 0.5, 0.5, 0.5], ["Ge", "1d", 0, 0, 0.5], ["Ge", "2g", 0, 0.5, 0.8545]], "relaxed_in": "r²SCAN", "starting_structure": "a calculated one from the Alexandria database"}, "values": {"plasma_frequency_eV": 4.78, "rms_fermi_velocity_1e5_m_per_s": 5.68, "resistivity_times_mean_free_path_1e-16_ohm_m2": 12.7, "lowest_plasma_frequency_eV": 3.14, "highest_plasma_frequency_eV": 5.41, "resistivity_times_mean_free_path_along_best_axis_1e-16_ohm_m2": 9.82, "resistivity_times_mean_free_path_along_worst_axis_1e-16_ohm_m2": 30.3}, "ground_state": {"method": "r²SCAN", "program": "dft", "energy_above_hull_meV_per_atom": 66, "magnetic_order": "none"}, "notes_on_the_results": {"notes": ["The plasma frequency is 5.41 eV in the ab plane and 3.14 along c, with a root mean square of 4.78. On their own k-mesh, these sums have 0.46 states per eV and atom at the Fermi level.", "The resistivity times λ is 9.82 × 10⁻¹⁶ Ω m² in the ab plane and 30.3 along c, with a harmonic mean of 12.7."]}, "run_times": {"this_property": ["r²SCAN single point with band energies (10 atoms, 256 k-points, bands at 56 k-points): 29 s on 4 vCPUs (AMD EPYC).", "r²SCAN single point with band energies, 6 runs (10 atoms, 256 k-points): from 15 s (bands at 126 k-points) to 32 s (bands at 320 k-points) on 16 vCPUs (AMD EPYC), summing to 2.6 min.", "BoltzTraP2, band interpolation and Boltzmann transport, 4 runs (10 atoms, 7 bands): from 6 s (56 irreducible k-points) to 14 s (765 irreducible k-points) on 4 vCPUs (Intel Xeon), summing to 35 s.", "Together these used 46 vCPU-minutes."]}}